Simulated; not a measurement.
{"formula": "La3Ag4Zn2", "space_group": "C2/m", "property": "optical response and colour of a metal", "method": {"name": "r²SCAN", "program": "dft", "known_error": "In our tests on 21 metals, its reflectance near 633 nm missed the measured one by 4 percentage points in the median, but by 19 to 28 in copper, TiN and AuAl₂, and in an earlier test by 38 in VN."}, "notes": ["The spectrum is that of independent particles, without local fields or spin–orbit coupling. The free electrons' damping isn't calculated, but taken as 0.1 eV. The transitions between bands are smeared by 0.1 eV, and their lifetimes, which would smooth peaks and dips, are left out.", "A reflectance is a flat surface's at normal incidence, and the colour is that of its mirror reflection in daylight. They and ε are means over polarisations. The film is free-standing and has that mean ε, and the sunlight is AM1.5G. The sphere is far smaller than the wavelength, and a value for a range is a mean over photon energy.", "r²SCAN puts the filled d bands of Ag too high, so any transitions from them begin too low, in a true metal by some tenths of an eV. r²SCAN misplaces the f levels of La, so the transitions from or to them are unreliable.", "The lowest plasmon is taken as the first energy at which ε₁ rises through zero with an ε₂ under 2, or under 5 if that zero is sharp. The strongest peak of energy loss can lie far higher. Over 8 eV ε₁ often grazes zero, so the plasmon can be many eV wide, and another zero could have counted. Its energy hasn't been tested against measurement."], "structure": {"cell": {"a": 11.078, "b": 4.724, "c": 8.995, "beta": 113.6}, "sites": [["La", "2a", 0, 0, 0], ["La", "4i", 0.3367, 0, 0.3343], ["Ag", "4i", 0.0621, 0, 0.388], ["Ag", "4i", 0.2816, 0, 0.9383], ["Zn", "4i", 0.3851, 0, 0.716]], "relaxed_in": "r²SCAN", "starting_structure": "a calculated one from the Alexandria database"}, "values": {"unscreened_plasma_energy_of_free_electrons_eV": 3.89, "least_unscreened_plasma_energy_over_polarisations_eV": 3.19, "polarisation_of_plasmon_and_onset": "in the direction in which the crystal conducts best", "lowest_plasmon_eV": 10.97, "interband_onset_eV": null, "reflectance_percent": {"450 nm": 53, "550 nm": 64, "633 nm": 73, "650 nm": 73}, "permittivity_at_633_nm": {"ε1": -12, "ε2": 10}, "interband_ε2": {"0.5 eV": 70, "0.75 eV": 56, "1 eV": 49, "1.25 eV": 34, "1.5 eV": 24, "2 eV": 9.4, "3 eV": 5.6, "5 eV": 5.2}, "plasmonic_quality_−ε1/ε2_at_633_nm": 1.2, "colour_CIELAB": {"L*": 85, "a*": 3, "b*": 11, "C*": 11}, "sunlight_absorbed_by_an_opaque_piece_percent": 31, "daylight_through_a_10_nm_film_percent": 41, "width_of_hyperbolic_range_eV": 0.0, "absorption_of_a_small_sphere_in_water_um2_per_um3": {"400 to 700 nm": 33, "700 to 1350 nm": 3.6}, "mean_interband_ε2_from_800_to_2500_nm": 45}, "ground_state": {"method": "r²SCAN", "program": "dft", "energy_above_hull_meV_per_atom": 6, "magnetic_order": "none"}, "notes_on_the_results": {"notes": ["The free electrons' plasma energy is 3.89 eV (4.3 at 24° from c, 4.1 along b and 3.2 at 48° from a). The plasmon is given for light polarised in the direction in which the crystal conducts best. That polarisation's ε₁ first rises through zero at 3.61 eV, but with an ε₂ of 4.2 that is too damped to count as a plasmon. With such a loss a zero counts only if its width is under a fifth of its energy, and this one's width is more than that energy. The lowest zero that is sharp, or has little loss, is the plasmon at 10.97 eV.", "Up to 8 eV, the mean ε₂ of the transitions between bands has a local peak of 6.4 at 5.8 eV. For light polarised in the direction in which the crystal conducts best, the ε₂ of the transitions between bands is already over 1 at 0.3 eV, the lowest energy that is looked at, so no onset is given. A clear window, in which it stays under 1 just above the plasmon, is looked for only where the plasmon lies under 5 eV.", "Between 0.5 and 5 eV, a small sphere of it in water absorbs with its most prominent peak at 4.41 eV, where its cross-section for each volume is 70 μm² per μm³ and ε is −2.1 + 4.0i for the polarisation that absorbs most. The sphere's plasmon needs ε₁ near −3.5 and a small ε₂.", "From 3.59 eV to 5.84 eV, ε₁ is negative for one polarisation and positive for another, and that is the widest of several such stretches. But to count as hyperbolic it has to be larger in size than ε₂ in both, and no such range is 0.05 eV wide. Within that stretch it comes nearest at 4.24 eV, where ε is −3.0 + 4.8i at 48° from a and 1.8 + 4.9i along b."]}, "run_times": {"this_property": ["r²SCAN single point with independent-particle optics (9 atoms, 288 k-points, 165 bands, k·p interpolation between the k-points): 2.3 min on 4 vCPUs (AMD EPYC)."]}}